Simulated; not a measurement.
{"formula": "Ni(NH3)4(SCN)2", "space_group": "C2/m", "property": "relaxed structure and formation energy", "method": {"name": "r²SCAN+rVV10", "program": "dft", "known_error": "On molecular and organic crystals with hydrogen in our tests, none with a Hubbard U, it put 14 formation energies 0.1 eV per atom below their measured enthalpies, and made volumes 5% too small, on average. Its competing phases and elements may have used any of our builds. Put on one zero, their energies agreed within 0.13 meV per atom in nine of ten, but about one magnetic run in fifty ended in another state."}, "notes": ["The hull is built from a list of measured and predicted phases of these elements, in the same method. Most of those were relaxed by a learned potential and then loosely by DFT, which in a few left the potential's cell as it was.", "In our tests the cohesive energies of 22 transition metals missed by 0.4 eV per atom on average, and a compound carries its elements' errors in proportion.", "The formation energy leaves out zero-point energy, which matters with so much hydrogen, and in our tests those of compounds rich in N–H bonds lay 0.06 to 0.19 eV per atom below their measured enthalpies.", "The cohesive energy is relative to free atoms, and not to free molecules.", "A label such as N1 counts that element's sites, in the structure's order.", "The formation energy is relative to ferromagnetic fcc Ni, graphite, N₂ molecules, H₂ molecules and orthorhombic S₈.", "Our list of phases has no other structure of this formula, so none was compared.", "Without a U, the gap in r²SCAN+rVV10 of a compound with moments on an open d shell can be several times too narrow.", "r²SCAN+rVV10 can choose the wrong magnetic order, or give one to a crystal that really has none."], "caution": "Some of these results are doubtful; see the notes after them.", "values": {"formation_energy_eV_per_atom": -0.278, "energy_above_hull_meV_per_atom": 48, "cohesive_energy_eV_per_atom": 3.9, "band_gap_eV": 3.24, "gap_is_direct": false, "least_direct_gap_eV": 3.52, "density_g_per_cm3": 1.68, "volume_Å3_per_atom": 10.44, "magnetic_order": "ferromagnetic", "kind_of_order_is_decided_in_this_method": false, "net_moment_μB_per_formula_unit": 2.0, "dimensions_of_bonding": 0, "is_polar": false, "nearest_neighbours_Å": {"N–H": 1.02, "C–N": 1.17, "C–S": 1.63, "Ni–N": 2.04}, "neighbours": {"Ni": "6 N (2 at 2.04 and 4 at 2.12 Å) [NiN₆ octahedron, angles 87 to 93°]", "C": "1 N at 1.17 Å and 1 S at 1.63 Å (N–C–S 178°)", "N1": "1 C at 1.17 Å and 1 Ni at 2.04 Å (C–N–Ni 175°)", "N2": "3 H at 1.02 Å and 1 Ni at 2.12 Å", "H1, H2 and H3": "1 N at 1.02 Å, facing 1 S at 2.64 to 2.66 Å (N–H···S 142 to 166°)", "S": "1 C at 1.63 Å"}, "lowest_mixture_of_other_formulas": [{"formula": "C3H6N6", "space_group": "P2_1/c", "share_of_atoms": 0.399, "formation_energy_eV_per_atom": -0.23}, {"formula": "(NH4)2S", "space_group": "Fm-3m", "share_of_atoms": 0.319, "formation_energy_eV_per_atom": -0.377, "structure_is_from": "OQMD"}, {"formula": "NH3", "space_group": "P2_13", "share_of_atoms": 0.174, "formation_energy_eV_per_atom": -0.365, "structure_is_from": "the Materials Project"}, {"formula": "Ni3S4", "space_group": "Fd-3m", "share_of_atoms": 0.101, "formation_energy_eV_per_atom": -0.506, "structure_is_from": "the Materials Project"}, {"formula": "C", "share_of_atoms": 0.007}], "energy_above_that_mixture_meV_per_atom": 48}, "measured": ["Measured at an unlisted temperature: a = 11.359 Å, b = 8.128 Å, c = 5.608 Å and β = 104.58° (Ďurčanská et al., Acta Crystallographica C, 1993; COD 2001881). The relaxed volume is 4.2% smaller. In the measured cell, the relaxed fractional coordinates put every atom but H within 0.11 Å of its measured place, and every H within 0.37 Å. A measured place of H is often rough, above all where it was found with X-rays, which hardly see H and put it too near the atom that it is bonded to. One C atom's nearest N in the measured crystal lies at 1.14 Å, and in the relaxed one those two lie 1.17 Å apart. Either the calculation or the measurement may be at fault, since published coordinates are often much less sure than the cell.", "Measured: volume 10.89 Å³/atom (diffraction)."], "structure": {"cell": {"a": 11.022, "b": 7.87, "c": 5.663, "beta": 102.15}, "sites": [["Ni", "2a", 0, 0, 0], ["C", "4i", 0.2361, 0, 0.4422], ["N", "4i", 0.1466, 0, 0.288], ["N", "8j", 0.09, 0.1952, 0.8451], ["H", "8j", 0.0304, 0.2627, 0.7175], ["H", "8j", 0.1276, 0.279, 0.9776], ["H", "8j", 0.1606, 0.155, 0.7685], ["S", "4i", 0.3577, 0, 0.6645]], "relaxed_in": "r²SCAN+rVV10", "before_relaxation": {"source": "a measured one from the Crystallography Open Database", "space_group": "C2/m", "cell": {"a": 11.359, "b": 8.128, "c": 5.608, "beta": 104.58}, "sites": [["Ni", "2a", 0, 0, 0], ["C", "4i", 0.2378, 0, 0.4544], ["N", "4i", 0.151, 0, 0.3003], ["N", "8j", 0.0835, 0.1862, 0.8401], ["H", "8j", 0.038, 0.252, 0.741], ["H", "8j", 0.123, 0.256, 0.946], ["H", "8j", 0.128, 0.152, 0.762], ["S", "4i", 0.3578, 0, 0.6817]]}}, "notes_on_the_results": {"notes": ["DFT reaches this structure both by itself and after a learned potential has taken the relaxation's first steps. No distortion of lower symmetry was looked for, except any that an order of spins or orbitals brings, so the crystal may be unstable against one.", "The lowest orders that were compared lie within 1 meV per magnetic atom of each other, so in this method the crystal would order only below about 10 K, if at all, unless other pairs of spins couple more strongly.", "The strongest bonds, judged by their lengths, form separate NiC₂N₆H₁₂S₂ groups, and the shortest contact between those is H–H at 2.41 Å. Between atoms other than H it is C–N at 3.42 Å.", "The magnetic order is undecided, since the lowest states are too close to rank with confidence.", "The gap depends on the order: in r²SCAN+rVV10 and on the same k-points, another state, with opposed spins and no net moment, has a gap that is 0.07 eV wider.", "The band gap runs from the top of the valence bands at a point near k = (1, 0.3, −0.5) in the majority spin to the bottom of the conduction bands at a point near k = (0.36, 0, 0.17) in the other. The least direct gap within one spin lies at Γ. Here k is in the reciprocal axes of the conventional cell."]}, "run_times": {"relaxation_and_ground_state": ["The learned potential PET-OMat, first guess at the structure, which DFT may not use (23 atoms): 19 s on 4 vCPUs (AMD EPYC).", "r²SCAN+rVV10 single point, 12 runs (spin-polarised): from 6 s (46 atoms, 24 k-points, light settings) to 10 s (46 atoms, 25 k-points, light settings) on 16 vCPUs (AMD EPYC), summing to 90 s.", "r²SCAN+rVV10 single point (23 atoms, 45 k-points, light settings): 8 s on 4 vCPUs (AMD EPYC).", "r²SCAN+rVV10 relaxation, 7 runs (spin-polarised): from 6 s (23 atoms, 45 k-points, 2 steps) to 28 s (46 atoms, 126 k-points, 2 steps) on 16 vCPUs (AMD EPYC), summing to 2.1 min.", "r²SCAN+rVV10 single point with band energies, 2 runs (23 atoms, 252 k-points, spin-polarised): 19 s (bands at 25 k-points) and 20 s (bands at 85 k-points) on 16 vCPUs (AMD EPYC).", "Together these used 69 vCPU-minutes."]}}